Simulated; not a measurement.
{"formula": "YPtGa4", "space_group": "Cmcm", "property": "relaxed structure and formation energy", "method": {"name": "r²SCAN", "program": "dft", "known_error": "On alloys and other crystals with few anions or none in our tests, it missed measured formation enthalpies by 0.05 eV per atom and volumes by 1.5% on average. Its competing phases and elements may have used any of our builds. Put on one zero, their energies agreed within 0.13 meV per atom in nine of ten, but about one magnetic run in fifty ended in another state."}, "notes": ["A learned potential took the relaxation's first steps, and DFT finished it. No distortion of lower symmetry was looked for, except any that an order of spins or orbitals brings, so the crystal may be unstable against one.", "The values with spin–orbit coupling rest on a further run, with no atom moved. All the others leave it out.", "The hull is built from a list of measured and predicted phases of these elements, in the same method. Most of those were relaxed by a learned potential and then loosely by DFT, which in a few left the potential's cell as it was.", "In our tests the cohesive energies of 22 transition metals missed by 0.4 eV per atom on average, and a compound carries its elements' errors in proportion.", "The states at the Fermi level are averaged over about 0.1 eV.", "A label such as Ga1 counts that element's sites, in the structure's order.", "The formation energy is relative to hcp Y (ferromagnetic in r²SCAN, unlike the real metal; the moments lower that metal by about 40 meV per Y atom), fcc Pt and α-Ga.", "Our list of phases has no other structure of this formula, so none was compared."], "values": {"formation_energy_eV_per_atom": -0.703, "energy_above_hull_meV_per_atom": 17, "cohesive_energy_eV_per_atom": 4.23, "band_gap_eV": 0.0, "states_at_fermi_level_per_eV_per_atom": 0.26, "unenhanced_sommerfeld_coefficient_mJ_per_K2_per_mol_of_atoms": 0.62, "density_g_per_cm3": 8.6, "volume_Å3_per_atom": 18.12, "magnetic_order": "none", "formation_energy_with_spin_orbit_eV_per_atom": -0.697, "band_gap_with_spin_orbit_eV": 0.0, "states_at_fermi_level_with_spin_orbit_per_eV_per_atom": 0.27, "dimensions_of_bonding": 3, "is_polar": false, "nearest_neighbours_Å": {"Pt–Ga": 2.46, "Ga–Ga": 2.68, "Y–Ga": 2.83}, "neighbours": {"Y": "13 Ga at 2.83 to 3.49 Å and 2 Pt at 3.19 Å", "Pt": "7 Ga (1 at 2.46, 2 at 2.54 and 4 at 2.59 Å) and 2 Y at 3.19 Å", "Ga1": "6 Ga (2 at 2.74 and 4 at 2.85 Å) and 4 Y at 3.30 Å", "Ga2": "1 Pt at 2.46 Å, 3 Y (1 at 2.83 and 2 at 3.49 Å) and 8 Ga (4 at 2.85 and 4 at 3.09 Å)", "Ga3": "3 Pt (1 at 2.54 and 2 at 2.59 Å), 6 Ga (2 at 2.68 to 2.74 and 4 at 3.09 to 3.14 Å) and 3 Y (2 at 3.03 and 1 at 3.33 Å)"}, "lowest_mixture_of_other_formulas": [{"formula": "Y4Pt3Ga16", "space_group": "P4/mmm", "share_of_atoms": 0.767, "formation_energy_eV_per_atom": -0.674, "structure_is_from": "Alexandria"}, {"formula": "YPt2Ga4", "space_group": "Pnma", "share_of_atoms": 0.233, "formation_energy_eV_per_atom": -0.869, "structure_is_from": "Alexandria"}], "energy_above_that_mixture_meV_per_atom": 17}, "structure": {"cell": {"a": 4.236, "b": 15.338, "c": 6.695}, "sites": [["Y", "4c", 0, 0.3759, 0.25], ["Pt", "4c", 0, 0.7205, 0.25], ["Ga", "4a", 0, 0, 0], ["Ga", "4c", 0, 0.5602, 0.25], ["Ga", "8f", 0, 0.1775, 0.0495]], "relaxed_in": "r²SCAN", "before_relaxation": {"source": "a calculated one from the Alexandria database", "space_group": "Cmcm", "cell": {"a": 4.28, "b": 15.443, "c": 6.76}, "sites": [["Y", "4c", 0, 0.3737, 0.25], ["Pt", "4c", 0, 0.7201, 0.25], ["Ga", "4a", 0, 0, 0], ["Ga", "4c", 0, 0.5588, 0.25], ["Ga", "8f", 0, 0.1772, 0.0496]]}}, "notes_on_the_results": {"notes": ["The relaxed crystal is itself among the listed phases, one built by analogy with a form of YNiGa₄.", "No lower state came from starting with parallel spins."]}, "run_times": {"relaxation_and_ground_state": ["The learned potential PET-MAD, first guess at the structure, which DFT may not use (12 atoms): 12 s on 4 vCPUs (AMD EPYC).", "r²SCAN single point, 5 runs (12 atoms): from 15 s (48 k-points, spin-polarised) to 27 s (160 k-points, spin-polarised, light settings) on 4 vCPUs (AMD EPYC), summing to 1.7 min.", "r²SCAN relaxation, 2 runs (12 atoms): 11 s (162 k-points, 6 steps) and 22 s (384 k-points, 5 steps) on 16 vCPUs (AMD EPYC).", "r²SCAN single point with band energies (12 atoms, 216 k-points, bands at 217 k-points): 12 s on 16 vCPUs (AMD EPYC).", "r²SCAN single point with density of states (12 atoms, 135 k-points, 1,080-point k-mesh for the density of states): 13 s on 16 vCPUs (AMD EPYC).", "r²SCAN+SOC single point with density of states (12 atoms, 135 k-points, 1,080-point k-mesh for the density of states): 42 s on 16 vCPUs (AMD EPYC).", "Together these used 34 vCPU-minutes."]}}